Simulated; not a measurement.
{"formula": "AgNiO2", "space_group": "R-3m", "property": "surface energy and work function", "of": {"face": "(1 0 -1 1)", "termination": "half a plane of Ni, with O at 0.97 Å beneath it as cut"}, "method": {"name": "r²SCAN on a slab", "program": "dft", "known_error": "In our r²SCAN tests on four faces of Fe and Ni, work functions were 0.25 to 1.0 eV too low, and Fe's mean surface energy matched measurement; other magnets' are untested."}, "notes": ["The slab was started in the crystal's magnetic order, and no other was tried at the face.", "The surface stress is rough: in our test on one face of a metal, it went from 0.8 to 1.9 N/m with the mesh and the thickness.", "The moments are sizes, for each element's outermost atoms, however deep those lie. Each is within a sphere whose radius is about 0.4 of its atom's shortest bond, so a change in that bond at the face changes the value by that alone.", "The cut leaves half of one plane on each side, and a face that ends in a whole plane can have very different values.", "The cut breaks 16.6 Ni–O (1.95 Å) and 11.1 Ag–Ag (2.92 Å) bonds per nm², for the two new faces together.", "The slab's atoms weren't shaken in DFT, so any distortion that orders the orbitals at the face may have been missed. In our tests with a U on six faces whose ions have a choice of orbitals, shaking lowered two surface energies, by 12 and 23%.", "The slab is bare and stoichiometric. A learned potential (PET-OMat) chose its cut and starting positions, from which r²SCAN relaxed it. A reconstruction may have been missed, and no other thickness was tried.", "The remaining notes are on the crystal's structure and ground state.", "Without a U, r²SCAN can turn an insulating oxide or halide with moments into a metal.", "r²SCAN can give a metal moments that are too large, or that the real one lacks, and can choose the wrong order."], "caution": "Some of these results are doubtful; see the notes after them.", "structure": {"cell": {"a": 2.923, "c": 18.343}, "sites": [["Ag", "3a", 0, 0, 0], ["Ni", "3b", 0, 0, 0.5], ["O", "6c", 0, 0, 0.1135]], "relaxed_in": "r²SCAN", "starting_structure": "a measured one from the Crystallography Open Database", "slab": {"atoms": 40, "thickness_A": 12.5, "surface_cell": {"a": 5.85, "b": 6.34, "gamma": 103.3}}}, "values": {"surface_energy_J_per_m2": 1.43, "work_function_eV": 4.5, "tensile_surface_stress_averaged_over_directions_N_per_m": -0.1, "outer_atoms_move_out_from_slab_middle_A": {"Ni": -0.36}, "moment_within_spheres_of_topmost_atoms_μB": {"Ni": 1.33}, "their_moment_within_spheres_in_the_crystal_μB": {"Ni": 0.98}}, "ground_state": {"method": "r²SCAN", "program": "dft", "energy_above_hull_meV_per_atom": 0, "magnetic_order": "ferromagnetic", "kind_of_order_is_decided_in_this_method": false}, "notes_on_the_results": {"notes": ["In r²SCAN+U (U = 2.4 eV on Ni) the crystal is a metal. Here it's relaxed and cut without the U, which our slabs keep only for closed shells, or for magnets with a clear gap. The slab's d or f electrons may still have settled in other orbitals than the crystal's, which isn't checked directly.", "Another cut of this face gives 1.47 J/m², as the mean of its two sides.", "The remaining notes are on the crystal's structure and ground state.", "The magnetic order is undecided, since the lowest states are too close to rank with confidence.", "The Ni ions lie on a symmetry axis and, by a rough count from the net moment, may have their d level partly filled, and no run started from a Jahn–Teller distortion that alternates from ion to ion. So r²SCAN could have missed a gap that needs such a distortion, or an order of the orbitals or charges."]}, "run_times": {"this_property": ["The learned potential PET-OMat, first guess at the structure, which DFT may not use (4 atoms): 7 s on 4 vCPUs (Intel Xeon).", "The learned potential PET-OMat, screening and relaxations of candidate slabs, 3 runs (at most 96 atoms): from 51 s (1 face) to 2.6 min (12 faces) on 16 vCPUs (AMD EPYC), summing to 4.5 min.", "r²SCAN relaxation in a fixed cell, 6 runs (spin-polarised, cell with vacuum): from 66 s (12 atoms, 169 k-points, 5 steps) to 5.7 min (40 atoms, 42 k-points, 7 steps) on 16 vCPUs (AMD EPYC), summing to 15 min.", "r²SCAN single point, 8 runs (spin-polarised): from 36 s (20 atoms, 171 k-points, cell with vacuum) to 5.4 min (40 atoms, 90 k-points, cell with vacuum) on 16 vCPUs (AMD EPYC), summing to 16 min.", "r²SCAN single point, 3 runs (4 atoms, spin-polarised): from 52 s (3,971 k-points) to 1.9 min (4,617 k-points) on 4 vCPUs (AMD EPYC), summing to 4.6 min.", "Together these used 9.8 vCPU-hours.", "These runs were for 6 cuts of its faces together."]}}